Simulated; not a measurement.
{"material": "amorphous SiO₂/largely crystalline HfO₂ with an oxide layer of 50% Ge and 50% Sr", "family": "dipole layers between amorphous silica and largely crystalline hafnia", "design": {"dopant": "Ge", "codopant": "Sr", "share": 50}, "added_cations_1e14_per_cm2": {"Ge": 3.63, "Sr": 3.63}, "method": "Learned potentials made this structure. NEP89 quenched the two films, and PET-MAD relaxed them, and then, with every mass set to 25 u, melted the middle of the stack at 5000 K, held it at 3200 K for 4.5 ps, cooled it to 1400 K in 9 ps and then to 100 K, and relaxed it. r²SCAN at 500 eV (PAW, Γ point, dipole correction) then relaxed it for up to 12 steps, towards 0.12 eV/Å. Atoms tagged 0 stayed where the potentials put them, and those tagged 2 moved as one body. The undoped stacks' and crystalline oxides' values were calculated beforehand in the DFT code, with the same PAW files. A threshold shift is the vacuum step of a blank, which is the same stack with a layer of HfO₂, less this stack's.", "check_against_measurements": "This method missed its check: for six elements, differences between mean shifts were 0.32 V off, where 0.25 was allowed and predicting no change gives 0.44. That supports a large change's direction, and not its size. The other quantities are unchecked. No measured shift was compared for Ge. Measured with Sr alone, in other stacks: the most negative of five caps of unknown dose (Kirsch et al., Applied Physics Letters, 2008), whose shifts were 0.25 to 0.6 V in size (Sivasubramani et al., VLSI Symposium 2007).", "limits": "There is no silicon channel, gate metal or fixed charge, and the layer was put at the interface by hand. The potentials have no explicit long-range electrostatics. PET-MAD's energies favour large dipoles more than r²SCAN's do, so it probably exaggerates differences between layers. The slab's free faces can set its gap. The melt's height is fixed by an assumed volume for each oxide, which the added thickness mostly repeats.", "note": "This is one small glass. Its step scatters from glass to glass by 0.6 to 1.2 V, depending on the layer, so only the mean of many is a prediction. A state's shares are as the DFT code divides it among the atoms, and another division would give other shares.", "zero_of_the_shifts": "The blank only adds HfO₂ to HfO₂, which should shift nothing, yet its vacuum step lies 0.26 ± 0.05 V from that of the stack with no layer, for an unknown cause. So the zero of these shifts is unsure by about that much, and those from the blank were mostly more negative than the measured ones.", "threshold_shift_of_all_cells_V": {"mean": -0.64, "standard_error": 0.074, "cells": 128, "mean_from_the_stack_with_no_layer": -0.375}, "r2SCAN": {"vacuum_step_hafnia_less_silica_eV": -1.218, "slab_gap_eV": 3.837, "highest_filled_state_shares": {"Si": 0.0, "O": 0.95, "Hf": 0.04, "Sr": 0.01, "Ge": 0.0}, "lowest_empty_state_shares": {"Si": 0.06, "O": 0.65, "Hf": 0.02, "Sr": 0.06, "Ge": 0.2}, "threshold_shift_V": -0.475, "largest_force_left_eV_per_angstrom": 0.213, "dopants": {"Ge": {"effective_coordination_number": 3.95, "oxygen_bond_angstrom": 1.749, "share_of_its_oxygens_on_Si": 0.46, "share_of_its_oxygens_on_Hf": 0.23}, "Sr": {"effective_coordination_number": 4.33, "oxygen_bond_angstrom": 2.52, "share_of_its_oxygens_on_Si": 0.78, "share_of_its_oxygens_on_Hf": 0.44}}, "Si_O_Si_bridges": 38, "oxygens_on_one_Si": 21, "O_O_bonds": 0}, "structure_from_the_learned_potentials": {"cell_angstrom": [10.5, 10.5, 29.0], "elements": "Si O O O O O Si O O O O O Si Si O Si O O O Si O O O Si O Si Si Si O O Si Si O Si Si Si O O O Si Si O Si O O Si O O O O O Si O Si O O O O Si O Si O Si O O O O O O O O O O O O O O O Hf Hf O O O O O Hf Hf Hf Hf O O O O O O O Hf O Hf Hf O Hf O Hf Hf O O O O O Hf O O O O O O Hf O O O Hf O O Hf Hf O Hf O O Hf O Hf Hf O Hf O O O O O O Hf Hf O Sr O O O Ge O O O Sr Sr Ge O Ge O O O Ge O Sr", "tags": "11011111001111111000010010000111011000100000100000101010101000101110011111122212122121211121221121222221222111211212211212111112221221221112221111111111111111111111", "positions_angstrom": [[0.184, 2.476, 11.503], [1.58, 6.975, 14.223], [5.498, 1.942, 7.689], [5.259, 9.375, 11.626], [0.34, 1.292, 12.615], [3.828, 7.852, 9.889], [2.635, 6.793, 9.381], [8.089, 4.866, 16.437], [8.62, 5.064, 6.589], [3.021, 6.167, 7.895], [2.446, 0.431, 10.953], [8.092, 4.516, 13.936], [5.277, 8.226, 10.478], [8.274, 5.664, 15.076], [5.775, 0.932, 13.709], [8.219, 4.31, 12.324], [6.121, 6.84, 10.956], [2.45, 4.68, 5.686], [6.457, 4.384, 7.918], [3.416, 8.642, 6.15], [3.221, 0.674, 7.329], [8.097, 5.984, 9.204], [1.993, 8.897, 6.946], [6.089, 3.212, 6.867], [4.783, 3.918, 14.233], [8.752, 9.887, 7.211], [2.376, 6.126, 6.38], [6.188, 8.374, 7.701], [5.011, 3.895, 5.863], [3.955, 1.997, 9.8], [0.884, 6.281, 15.545], [9.106, 10.322, 16.543], [9.232, 0.253, 5.912], [7.771, 6.684, 10.63], [2.048, 1.816, 19.016], [0.744, 7.982, 7.473], [3.233, 3.182, 7.682], [9.786, 8.64, 7.384], [1.195, 7.567, 9.025], [7.53, 5.58, 7.705], [8.826, 3.444, 6.49], [0.48, 1.343, 7.529], [0.002, 1.269, 5.97], [3.533, 9.895, 5.12], [2.476, 5.85, 10.653], [3.462, 3.5, 6.082], [7.404, 2.807, 6.019], [4.726, 8.61, 7.083], [8.807, 0.345, 8.53], [3.287, 2.171, 5.176], [5.57, 9.024, 15.596], [3.953, 1.818, 8.231], [6.811, 10.372, 18.389], [2.821, 0.724, 5.723], [1.712, 2.988, 11.17], [9.991, 2.781, 5.563], [0.099, 9.526, 11.002], [9.069, 2.975, 8.032], [6.989, 8.478, 15.113], [6.768, 6.92, 7.283], [9.789, 1.638, 8.59], [0.836, 6.633, 6.542], [2.962, 1.937, 11.063], [7.237, 9.408, 7.037], [7.953, 0.163, 11.826], [10.161, 1.889, 10.112], [1.029, 1.8, 20.365], [3.229, 7.18, 5.469], [1.272, 0.677, 5.209], [8.566, 5.843, 11.775], [3.954, 2.381, 12.237], [6.187, 8.737, 9.257], [0.732, 2.542, 18.144], [8.1, 9.028, 16.194], [8.995, 1.476, 20.161], [9.997, 5.147, 23.831], [1.94, 5.153, 23.87], [7.508, 3.404, 22.062], [4.491, 0.111, 16.157], [0.792, 10.397, 23.451], [9.415, 9.919, 18.09], [10.034, 3.396, 21.874], [1.941, 8.646, 23.87], [6.145, 8.63, 20.07], [4.741, 5.159, 23.812], [10.413, 10.474, 19.807], [3.372, 8.651, 22.336], [10.14, 3.308, 19.724], [7.701, 5.206, 18.387], [3.576, 8.722, 20.15], [4.743, 1.658, 23.814], [7.199, 8.981, 13.582], [10.034, 6.898, 21.874], [4.783, 6.903, 21.854], [0.69, 5.082, 19.573], [6.028, 1.773, 19.804], [8.625, 5.154, 22.358], [6.401, 6.791, 18.456], [8.624, 1.654, 22.358], [0.792, 6.899, 23.453], [7.51, 6.906, 22.063], [6.033, 10.407, 23.446], [4.742, 8.656, 23.81], [2.45, 8.754, 18.094], [0.793, 3.398, 23.453], [2.254, 10.399, 22.052], [4.782, 3.402, 21.857], [3.999, 5.182, 20.18], [4.146, 10.077, 18.054], [6.0, 3.963, 18.381], [6.034, 3.405, 23.445], [0.908, 8.426, 19.428], [8.406, 1.265, 16.502], [7.182, 5.156, 23.875], [3.506, 1.492, 20.198], [2.256, 3.402, 22.055], [9.997, 8.655, 23.83], [7.674, 8.557, 18.704], [8.631, 3.322, 18.312], [1.943, 1.648, 23.87], [3.175, 2.887, 18.338], [6.034, 6.906, 23.442], [1.443, 4.863, 15.984], [8.665, 5.147, 20.222], [4.726, 7.05, 19.659], [1.164, 8.965, 14.904], [2.668, 9.522, 16.11], [3.373, 1.651, 22.338], [7.184, 1.658, 23.88], [7.506, 10.408, 22.064], [4.626, 3.279, 19.726], [7.181, 8.658, 23.876], [3.372, 5.154, 22.338], [5.146, 10.383, 19.774], [2.253, 6.901, 22.051], [8.624, 8.657, 22.356], [8.921, 8.701, 20.268], [0.974, 7.583, 16.564], [9.824, 6.117, 14.978], [4.781, 10.404, 21.857], [10.001, 1.648, 23.826], [10.032, 10.395, 21.871], [10.292, 6.784, 19.777], [7.078, 1.893, 18.016], [3.55, 7.1, 18.052], [0.565, 6.706, 12.023], [3.46, 1.472, 15.001], [1.694, 0.23, 18.615], [5.585, 1.706, 16.73], [4.544, 2.251, 13.907], [7.192, 6.87, 14.996], [6.909, 3.791, 11.651], [2.132, 9.553, 13.256], [4.743, 4.77, 11.838], [10.107, 3.094, 16.151], [1.231, 10.346, 12.047], [10.402, 10.359, 15.612], [6.433, 10.241, 12.628], [8.965, 6.904, 18.265], [9.72, 3.621, 12.096], [9.952, 8.675, 13.347], [9.095, 9.298, 11.961], [8.443, 8.128, 10.802], [3.775, 4.358, 16.504]]}, "structure_after_r2SCAN": {"cell_angstrom": [10.5, 10.5, 29.0], "elements": "Si O O O O O Si O O O O O Si Si O Si O O O Si O O O Si O Si Si Si O O Si Si O Si Si Si O O O Si Si O Si O O Si O O O O O Si O Si O O O O Si O Si O Si O O O O O O O O O O O O O O O Hf Hf O O O O O Hf Hf Hf Hf O O O O O O O Hf O Hf Hf O Hf O Hf Hf O O O O O Hf O O O O O O Hf O O O Hf O O Hf Hf O Hf O O Hf O Hf Hf O Hf O O O O O O Hf Hf O Sr O O O Ge O O O Sr Sr Ge O Ge O O O Ge O Sr", "tags": "11011111001111111000010010000111011000100000100000101010101000101110011111122212122121211121221121222221222111211212211212111112221221221112221111111111111111111111", "positions_angstrom": [[0.276, 2.198, 11.566], [1.034, 5.942, 14.28], [5.498, 1.942, 7.689], [5.24, 9.036, 11.703], [0.317, 1.03, 12.701], [3.745, 7.679, 9.958], [2.542, 6.692, 9.382], [7.481, 3.76, 16.268], [8.62, 5.064, 6.589], [3.021, 6.167, 7.895], [2.539, 0.093, 11.255], [7.754, 3.797, 13.708], [5.226, 7.972, 10.476], [7.729, 4.738, 15.043], [5.836, 0.396, 13.899], [8.19, 3.846, 12.128], [6.045, 6.553, 10.882], [2.45, 4.68, 5.686], [6.457, 4.384, 7.918], [3.416, 8.642, 6.15], [3.221, 0.674, 7.329], [8.145, 5.816, 9.188], [1.993, 8.897, 6.946], [6.089, 3.212, 6.867], [4.533, 3.068, 14.721], [8.752, 9.887, 7.211], [2.376, 6.126, 6.38], [6.188, 8.374, 7.701], [5.011, 3.895, 5.863], [3.854, 1.753, 9.812], [0.232, 5.294, 15.583], [8.513, 9.001, 16.59], [9.232, 0.253, 5.912], [7.677, 6.396, 10.616], [1.461, 0.465, 18.977], [0.744, 7.982, 7.473], [3.233, 3.182, 7.682], [9.786, 8.64, 7.384], [1.162, 7.554, 9.007], [7.53, 5.58, 7.705], [8.826, 3.444, 6.49], [0.48, 1.343, 7.529], [0.002, 1.269, 5.97], [3.533, 9.895, 5.12], [2.26, 5.638, 10.521], [3.462, 3.5, 6.082], [7.404, 2.807, 6.019], [4.726, 8.61, 7.083], [8.807, 0.345, 8.53], [3.287, 2.171, 5.176], [4.952, 7.996, 15.357], [3.953, 1.818, 8.231], [6.295, 8.998, 18.517], [2.821, 0.724, 5.723], [1.831, 2.673, 11.383], [9.991, 2.781, 5.563], [0.041, 9.378, 11.094], [9.069, 2.975, 8.032], [6.412, 7.45, 15.02], [6.768, 6.92, 7.283], [9.789, 1.638, 8.59], [0.836, 6.633, 6.542], [3.076, 1.604, 11.21], [7.237, 9.408, 7.037], [7.99, -0.372, 12.247], [10.273, 1.788, 10.103], [0.381, 0.426, 20.307], [3.229, 7.18, 5.469], [1.272, 0.677, 5.209], [8.359, 5.46, 11.766], [4.128, 1.936, 12.382], [6.115, 8.599, 9.284], [0.187, 1.244, 18.096], [7.431, 7.758, 16.262], [8.32, 0.131, 19.991], [9.336, 3.741, 23.784], [1.278, 3.747, 23.823], [6.846, 1.999, 22.015], [3.919, -1.003, 16.174], [0.13, 8.991, 23.404], [8.875, 8.512, 18.084], [9.373, 1.99, 21.827], [1.28, 7.24, 23.823], [5.532, 7.197, 20.06], [4.08, 3.753, 23.765], [9.839, 9.081, 19.78], [2.711, 7.246, 22.289], [9.574, 1.99, 19.675], [7.146, 3.873, 18.289], [2.963, 7.32, 20.102], [4.082, 0.252, 23.767], [6.925, 8.174, 13.673], [9.372, 5.493, 21.827], [4.121, 5.498, 21.806], [0.128, 3.745, 19.566], [5.413, 0.364, 19.923], [7.964, 3.748, 22.311], [5.79, 5.405, 18.4], [7.963, 0.249, 22.311], [0.131, 5.493, 23.406], [6.849, 5.5, 22.016], [5.371, 9.001, 23.399], [4.08, 7.25, 23.763], [1.87, 7.466, 18.056], [0.132, 1.992, 23.406], [1.592, 8.993, 22.005], [4.12, 1.996, 21.81], [3.39, 3.781, 20.08], [3.625, 8.688, 18.026], [5.565, 2.559, 18.525], [5.373, 2.0, 23.398], [0.332, 7.091, 19.457], [7.843, -0.051, 16.617], [6.52, 3.75, 23.828], [2.852, 0.116, 20.146], [1.595, 1.996, 22.008], [9.336, 7.249, 23.783], [7.066, 7.165, 18.688], [8.152, 2.07, 18.167], [1.282, 0.242, 23.823], [2.616, 1.507, 18.273], [5.373, 5.5, 23.395], [0.624, 3.796, 15.942], [8.071, 3.77, 20.163], [4.115, 5.665, 19.62], [0.69, 7.953, 14.814], [2.103, 8.484, 16.119], [2.712, 0.245, 22.291], [6.523, 0.252, 23.833], [6.845, 9.002, 22.017], [4.052, 1.874, 19.69], [6.52, 7.252, 23.829], [2.711, 3.748, 22.291], [4.574, 8.98, 19.764], [1.592, 5.496, 22.004], [7.963, 7.251, 22.31], [8.311, 7.282, 20.24], [0.509, 6.523, 16.634], [9.151, 5.473, 15.138], [4.119, 8.999, 21.81], [9.34, 0.242, 23.78], [9.371, 8.989, 21.824], [9.7, 5.446, 19.761], [6.642, 0.542, 18.252], [2.957, 5.743, 17.972], [0.432, 5.864, 11.928], [3.217, 0.464, 14.876], [1.09, -1.116, 18.568], [5.114, 0.344, 16.969], [4.408, 1.459, 14.13], [6.51, 5.827, 14.766], [6.991, 3.258, 11.338], [1.743, 8.971, 13.434], [5.165, 4.223, 12.561], [9.502, 1.786, 16.107], [1.209, 10.031, 12.214], [9.756, 9.091, 15.59], [6.416, 9.647, 12.855], [8.41, 5.557, 18.223], [9.798, 3.404, 12.072], [9.808, 7.78, 13.155], [9.119, 8.807, 11.949], [8.364, 7.831, 10.726], [2.922, 3.457, 16.762]]}, "run_times": ["melt and quench of 2 cells with the learned potential PET-MAD, 64 runs (164 atoms): 3,518 to 6,139 s each on 4 vCPUs (AMD EPYC).", "r²SCAN relaxation, 128 runs (164 atoms): 112 to 991 s each on 16 vCPUs (AMD EPYC, Intel Xeon).", "HSE06 single point, 4 runs (164 atoms): 433 to 729 s each on 16 vCPUs (AMD EPYC, Intel Xeon)."]}